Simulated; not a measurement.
{"film": "Mo3Si", "face": "Mo₃Si(110)", "precursor": "MoCl4", "co_reactants": ["SiH3CH3"], "about": "A calculated cycle of thermal atomic layer deposition (ALD), in growth on one face of the film itself, so it says nothing of nucleation on another material. Its values are calculated, and use a measurement only where they say so. The precursor and the process may never have been tried, and volatility wasn't calculated. * marks an adsorbed species, (g) a gas and (s) a solid. Formulas show which atoms are joined, and no multiple bonds.", "caveat": "In rev-vdW-DF2's tests of this slab with Cl, CO and an adatom, a finer k-mesh than the energies' moved an energy of adsorption by up to 0.008 eV (0.5%), a wider cell (where the site was the same) by 0.005 eV (0.3%), and more held layers by 0.05 eV (3.1%), where the percentages are of those energies' mean size.", "series": ["Thermal ALD on Mo₃Si(110) with SiH3CH3, in which the metal's precursor changes", "Thermal ALD on Mo₃Si(110) from MoCl4, in which the co-reactant changes", "Thermal ALD from MoCl4 and SiH3CH3, in which the film or its face changes"], "conditions": "MoCl4 at 10 Pa for 2 s, then SiH3CH3 at 100 Pa for 10 s, each followed by 5 s in vacuum. Single MoCl4 units are in equilibrium with larger molecules, which are taken to land as such units with no barrier.", "method": {"slab": "The slab was cut from the crystal at rev-vdW-DF2's lattice (a = 4.891 Å), and is 6.7 Å thick, with its lowest 44% of atoms held and Si outermost. In rev-vdW-DF2 it had the lowest surface energy of 15 endings of 5 low-index faces that aren't polar, each in its smallest cell, at chemical potentials midway between those of the film's equilibria with its two neighbouring solids.", "dft": "Plane-wave PAW DFT in our DFT code. Each adsorbed fragment and each step was calculated alone on a slab about 11 to 14 Å wide. Learned potentials proposed poses and paths, and rev-vdW-DF2 gave the structures and the adsorbates' harmonic vibrations. r²SCAN+rVV10, optB88-vdW and RPBE are single points on those. optB88-vdW is close kin to rev-vdW-DF2, so their agreement shows little. RPBE has no dispersion, and can leave a molecule unbound on those structures, which acts as a false barrier to its landing, so its kinetics means little for bulky precursors.", "network": "The steps were listed by rule: the loss of each ligand, the scissions of small fragments, chosen transfers of H and of ligands, and the ways to volatile products. A step outside that list may be faster. A metal complex or silane that any of our cycles doses is taken only in the pose in which it lands, even where a step makes it on the face. Some have a form that is lower by 0.2 to about 2 eV, so such a step can be far too slow. No step here joins C* to C2*, which can matter. ", "rates": "Harmonic transition-state theory, on the adsorbates' own modes less a saddle's lowest, with those under 50 cm⁻¹ raised to that, and ideal gases with their full entropy. There's no tunnelling, and equivalent paths count once. Diffusion and a molecule's landing in its adsorbed state are assumed to have no barrier. An atom joins or leaves a solid, with no barrier, as a bare adatom. On a flat face a lone one usually lies well above the solid, so the last ligand may leave more easily at a real step or island. A metal atom can also do so with one of the face's O, as at a kink, and in a further run with one halogen. Either can give etching, which may or may not be real. Where DFT's layers of a compound film's own elements, or of Al or Zn, gather into islands, atoms also pass straight between those and the solids, which can speed etching as well as growth, though a step's values are a lone adatom's. Other atoms first have to leave theirs.", "simulation": "Our own mean-field rate equations, with 15 sites a nm² and nothing fitted to measurements, ran from the clean face for up to 100 cycles. Residues can go on building up for thousands, so even a growth that isn't marked as still changing may later fall, or stop. By-products never return, one with a metal, Si or B but no C or H leaves no faster than its vapour pressure in that functional allows (where it isn't also a reactant, and the calculated solids and 100 Pa of O2 can make it up; RPBE's is often many powers of ten above the others', and can give false etching), and the face keeps its structure. In a cycle, residues stay on top and block the face, and a solid that their chemical potentials favour is only noted. The precursor was also run by itself, on the steps that all its cycles on this face share, and once more with its metal's carbides, nitrides, oxides and phosphides free to grow and one atomic layer of the film within reach. Any carbon of its own can also become graphite, with no barrier, in a third such run, and in no other. In those three its own O, and its N except on a nitride, are crowded as its other fragments are. No other solid has a surface of its own, so the model can miss the growth of an oxide that ends a real window. The cycles ended sooner only where they repeated exactly, or were very slow to integrate. Any others are marked as still changing if their deposit varied by over 5% plus 0.005 atoms a nm² in the last 30, unless they swing. A swing's mean can depend on the time steps. The metal and each calculated compound of the film's two elements can grow, with no barrier to nucleation or to mixing, though a bare metal atom reaches a compound only through its pure solid, and one atomic layer of the earlier film can react in each cycle, or in the whole of a reactant's run by itself. Many windows rest on that depth. Si or B that nothing takes up stays adsorbed, so its dose limits itself by assumption. Bare foreign adatoms that are under 1e-20 a site name no solid, unless the face also holds islands of them, or bare carbon chains.", "crowding": "A fragment's binding weakens as in DFT's layers of it, or of one with the same two or more atoms other than H, and steeply beyond the densest, which a small cell can make too sharp for a large ligand. Any other, and NH3, is raised by the layer's spreading pressure times its van der Waals footprint, and if it's volatile by at most its binding. Any attraction in DFT's layers is left out, unless single atoms gather into islands. A gas with a calculated vapour pressure counts as volatile above 1e-4 Pa, a sharp switch that can itself start or stop the growth. Only this cycle's own layers lend their curves, so another cycle on this face may crowd the same fragment differently. A molecule that may lie on top of the layer takes almost no room, so one that evaporates slowly can pile up past a layer. A metal complex's saddle is raised as its reactants are, and any other by the mean of its two sides. There are no hydrogen bonds between unlike species, so NH3 and H2O are hindered too much. In 5678 of our rev-vdW-DF2 calculations of a fragment or a saddle in a layer of another, made after this rule was chosen, the mean rise was 0.52 eV, and 0.80 eV by this rule, whose mean error was 0.50 eV (77% of the rises' mean size). 40% of those layers were of O, CO, Cl or F, and 75% on pure metals. A full layer can jam, since a step's products need their whole size in it, which can give a false lack of growth. Growth can be very sensitive to those sizes: making one residue 7% smaller cut one cycle's a hundredfold, and giving fragments that differ only in H their own sizes, in place of one, moved some onsets by over 200 K, in several functionals alike. The model also assumes that H crowds only H, that bare metal atoms crowd only each other, that a co-reactant's own O, N, halogen, Si, B, Al or Zn species crowd only each other (but for O beside a halide or oxide precursor), and that all the rest crowd each other. In DFT's layers those groups do crowd each other. The assumption stands in for a real layer's defects and for reactions on top of it, so the groups' amounts can add up to more than a real face holds. One further run has a single group."}, "checks_against_measurements": ["This model missed our pass mark against published processes (70% of each outcome right, and temperatures within 50 K, better than guessing their median and 75% in order). So did an earlier version, whose cases guided its changes. It ran at its own doses, on flat faces, and is fitted to no case, but wasn't built blind to any. Growth counted, self-limited or not, at any temperature that the paper tried, unless one foreign solid stayed favoured. The figures are rev-vdW-DF2's. Its new cases are too few for a pass. Of 6 processes that grew the metal, it grew it in 3, but all of those are just old cases with one more dose. In 6 that grew an oxide or a nitride, it grew no metal, but nothing else either. For 7 precursors, its temperatures of decomposition were a mean 219 K from the published ones (42% of the absolute temperature; +162 K with its sign), or 120 K (23%; +40 K) if their carbon can become graphite, against 85 K for guessing their median. Many of the published ones are only upper bounds, and one is disputed. On the old cases, which are no test of the changes, it grew the metal in 19 of the 24 that did (RPBE in 4, and rev-vdW-DF2 in 2 if every adsorbate crowds every other), and wrongly in 3 of the 11 that didn't. It was off by 78 K (16%; +58 K) in 18 lowest reported temperatures of growth, against 47 K for guessing, and by 267 K (50%; +255 K) in 8 of decomposition, or 126 K (24%; +37 K) with graphite, against 86 K. Temperatures outside 50 to 650 °C count as those ends, and without graphite 9 of the 15 precursors didn't decompose below 650 °C. Most of the processes that grew the metal burn the ligands of Ru, Rh or Ir, and none confirms the model's growth from a chloride, or of a silicide or an aluminide.", "Against the tabulated enthalpies of 26 whole reactions of 12 precursors (halides, carbonyls and RuO₄), for each molecule of precursor, the mean absolute error was 1.57 eV (47% of the mean size) in rev-vdW-DF2, 1.59 (47%) in r²SCAN+rVV10, 1.94 (57%) in optB88-vdW and 1.76 (52%) in RPBE. Every one was too far uphill in every method, so the methods' spread doesn't show this error. VASP repeated three of them in all but RPBE, and was a further 0.05 to 0.36 eV uphill (2% to 13% of the error). In rev-vdW-DF2, 93 differences between them of over 0.3 eV (5.1 on average) were 15% off, and 95% had the right sign. So rev-vdW-DF2 missed our pass mark (0.5 eV and 15%). For 3 that burn two precursors' ligands, the mean absolute error was 5.53 eV (8.9% of the mean size) in rev-vdW-DF2, 4.46 (7.1%) in r²SCAN+rVV10, 5.67 (9.1%) in optB88-vdW and 4.88 (7.8%) in RPBE. So rev-vdW-DF2 missed our pass mark (the same).", "Against 15 barriers of small molecules on Ru, Rh, Ir and NiAl, derived from measurements (three are those of functionals that match molecular beams, one of them RPBE), the mean absolute error was 0.41 eV (46% of the mean size) in rev-vdW-DF2, 0.50 (55%) in r²SCAN+rVV10, 0.35 (39%) in optB88-vdW and 0.16 (18%) in RPBE. On average rev-vdW-DF2 put the 7 from the gas 0.56 eV (77%) too low, the 5 splittings on the surface 0.29 eV (31%) too low and the 3 recombinations 0.28 eV (22%) too high. In rev-vdW-DF2, 29 differences between them of over 0.2 eV (0.87 on average) were 58% off, and 86% had the right sign. So rev-vdW-DF2 missed our pass mark (0.2 eV and 25%, with differences under 50% off and 85% right in sign). RPBE met it. Trends between faces are barely tested. No measured case had a halogen, a precursor or a large ligand, or was on Mo or a silicide.", "Against 9 binding energies of H, O and small molecules on Ru, Rh and Ir, derived from measurements, the mean absolute error was 0.33 eV (29% of the mean size) in rev-vdW-DF2, 0.49 (43%) in r²SCAN+rVV10, 0.33 (29%) in optB88-vdW and 0.29 (25%) in RPBE. In rev-vdW-DF2, all of them were too strong. RPBE's error is mostly that of NH₃ and two alkanes, which it binds too weakly or not at all. In rev-vdW-DF2, 7 differences between them of over 0.2 eV (0.61 on average) were 25% off, and 100% had the right sign. So rev-vdW-DF2 missed our pass mark (0.2 eV and 25%, with differences under 50% off and 85% right in sign). Trends between faces are barely tested. No measured case had a halogen, a precursor or a large ligand, or was on Mo or a compound."], "this_network": {"fragments": 48, "steps": {"with a saddle": 70, "with no saddle on their lowest proposed path": 1, "with an estimated top": 2, "dropped, since a fragment of theirs falls apart by itself": 1}, "layers": 12}, "how_steps_are_given": "Each functional's list is the reaction energy and the barrier (electronic, in eV), and log10 of the rate constant per second at 200, 300 and 400 °C. All are for the bare face, and count from reactants that lie apart, so crowding changes them. A rate is the constant times each reactant's coverage, and a landing's is for one site at its dose's pressure. The bonds and the prefactor are rev-vdW-DF2's, and the prefactor goes with the electronic barrier at 300 °C. The lists of fastest steps rank only scissions, chosen transfers and desorption, and not additions or most other reverse steps, which may be faster.", "cycle": {"simulation": "rev-vdW-DF2's at 275 °C", "outcome": "self-limited growth, off the film's composition, with solid C favoured; a dose converts or removes nearly all of the main solid within reach, so the amounts may depend on that assumed depth", "its last cycle's balance for each Mo atom, to two figures, without traces but with side reactions, which an endless supply of gas can make huge": "MoCl4(g) + 3.5 SiH3CH3(g) → MoSi2(s) + 0.27 SiCl3CH3(g) + 0.34 SiCl4(g) + 0.9 SiCl2(g) + 1.6 C2H2(g) + 8.5 H2(g) + 0.047 CH3(g)", "route": "One closed route along that cycle's net flows, for one unit of MoSi2. Others run beside it, so its net reaction needn't be the balance.", "net": {"reaction": "MoCl4(g) + 4 SiH3CH3(g) → MoSi2(s) + 2 SiCl2(g) + 2 C2H2(g) + 10 H2(g)", "electronic energy, and free energy at 200, 300 and 400 °C with each gas at 1 bar, in eV": {"rev-vdW-DF2": [6.29, 0.18, -0.86, -1.92], "r²SCAN+rVV10": [7.95, 1.83, 0.8, -0.26], "optB88-vdW": [6.81, 0.7, -0.34, -1.4], "RPBE": [6.91, 0.79, -0.24, -1.3]}, "agreement": "The functionals disagree on the sign at 300 °C, where they differ by up to 1.66 eV, or 296% of its mean size.", "by_other_methods": {"about": "Enthalpy at 298 K, partly from measurement. The gases and the solid's free atoms are in each method, in Gaussians, with rev-vdW-DF2's vibrations. The atoms condense by their elements' measured enthalpies of sublimation (CRC Handbook, 2000), and a compound forms from its elements in rev-vdW-DF2. It has no spin–orbit coupling, whose lowering of a heavy atom would put deposition further downhill. No rate or simulation uses it. Against the tabulated enthalpies of 12 reductions of gaseous halides and oxides by H₂, the mean absolute error was 0.46 eV (20% of the mean size) in ωB97M-V, 0.55 (23%) in ωB97M(2) and 0.35 (15%) in CCSD(T). So ωB97M-V missed our pass mark (0.5 eV and 15%). On the 26 reactions by which the slabs' methods were checked, the mean absolute error was 0.72 eV (21% of the mean size) in ωB97M-V, 0.85 (25%) in ωB97M(2) and 0.32 (9.4%) in CCSD(T). On the 3 that burn ligands, the mean absolute error was 1.68 eV (2.7% of the mean size) in ωB97M-V, 1.68 (2.7%) in ωB97M(2) and 0.32 (2.1%) in CCSD(T) (on the 1 that gave a value). No scored case had Rh or Ir.", "enthalpy_at_25_°C_eV": {"CCSD(T)": 4.47, "ωB97M-V": 4.91, "ωB97M(2)": 5.16}}}, "doses": [{"dose": "MoCl4", "sum": "MoCl4(g) + 7/3 Si* → 1/3 Mo3Si(s) + 2 SiCl2(g)", "steps": [{"step": "MoCl4(g) → MoCl4*", "rev-vdW-DF2": [-3.28, 0.0, 3.7, 3.7, 3.6], "r²SCAN+rVV10": [-2.98, 0.0, 3.7, 3.7, 3.6], "optB88-vdW": [-3.21, 0.0, 3.7, 3.7, 3.6], "RPBE": [-1.45, 0.0, 3.7, 3.7, 3.6]}, {"step": "MoCl4* → MoCl3* + Cl*, with no saddle by assumption", "note": "Many starts of MoCl4* fell apart as they relaxed on the learned potential PET-MAD, so the simulation lets it split and rejoin with no saddle, beside any path that has one. DFT didn't test that.", "reaction_energy_eV": {"rev-vdW-DF2": -0.46, "r²SCAN+rVV10": -0.47, "optB88-vdW": -0.4, "RPBE": -0.43}}, {"step": "MoCl3* → MoCl2* + Cl*", "note": "Its lowest proposed path had no saddle. Any further barrier is the height of a pose on that path over the lowest one.", "rev-vdW-DF2": [0.0, 0.2, 11.2, 11.7, 12.0], "r²SCAN+rVV10": [-0.02, 0.22, 11.0, 11.5, 11.9], "optB88-vdW": [0.01, 0.2, 11.2, 11.7, 12.0], "RPBE": [-0.05, 0.2, 11.2, 11.6, 12.0], "log10_prefactor": 13.4}, {"step": "MoCl2* → MoCl* + Cl*", "rev-vdW-DF2": [0.21, 0.35, 9.5, 10.2, 10.6], "r²SCAN+rVV10": [0.24, 0.43, 8.7, 9.4, 10.0], "optB88-vdW": [0.21, 0.33, 9.7, 10.3, 10.8], "RPBE": [-0.05, 0.15, 11.7, 11.9, 12.1], "bonds_at_the_saddle": "Mo–Cl 4.00 Å", "log10_prefactor": 13.2}, {"step": "MoCl* → Mo* + Cl*", "rev-vdW-DF2": [0.91, 0.98, 1.8, 3.6, 4.9], "r²SCAN+rVV10": [1.0, 1.1, 0.5, 2.6, 4.0], "optB88-vdW": [0.93, 0.98, 1.8, 3.6, 4.9], "RPBE": [1.07, 1.15, 0.0, 2.1, 3.6], "bonds_at_the_saddle": "Mo–Cl 4.04 Å", "log10_prefactor": 12.3}, {"step": "Mo* → Mo(s)", "reaction_energy_eV": {"rev-vdW-DF2": -1.19, "r²SCAN+rVV10": -1.27, "optB88-vdW": -1.19, "RPBE": -1.09}}, {"step": "5/3 Mo(s) + Si* → 1/3 Mo5Si3(s)", "times": "3/5", "reaction_energy_eV": {"rev-vdW-DF2": -0.64, "r²SCAN+rVV10": -0.76, "optB88-vdW": -0.61, "RPBE": -0.73}}, {"step": "3/4 Mo5Si3(s) → 5/4 Mo3Si(s) + Si*", "times": "4/15", "reaction_energy_eV": {"rev-vdW-DF2": 0.36, "r²SCAN+rVV10": 0.43, "optB88-vdW": 0.37, "RPBE": 0.46}}, {"step": "Cl* + Si* → SiCl*", "times": "2", "rev-vdW-DF2": [0.14, 0.37, 8.5, 9.2, 9.6], "r²SCAN+rVV10": [0.07, 0.43, 7.8, 8.7, 9.2], "optB88-vdW": [0.07, 0.35, 8.7, 9.4, 9.8], "RPBE": [-0.12, 0.26, 9.6, 10.1, 10.5], "bonds_at_the_saddle": "Si–Cl 2.30 Å", "log10_prefactor": 12.5}, {"step": "SiCl* + Cl* → SiCl2*", "times": "2", "rev-vdW-DF2": [-0.01, 0.41, 8.0, 8.8, 9.3], "r²SCAN+rVV10": [0.02, 0.48, 7.3, 8.2, 8.8], "optB88-vdW": [-0.05, 0.39, 8.2, 9.0, 9.5], "RPBE": [0.03, 0.33, 8.8, 9.5, 9.9], "bonds_at_the_saddle": "Cl–Si 2.25 Å", "log10_prefactor": 12.4}, {"step": "SiCl2* → SiCl2(g)", "times": "2", "rev-vdW-DF2": [2.38, 2.38, -7.2, -3.0, -0.1], "r²SCAN+rVV10": [2.67, 2.67, -10.4, -5.6, -2.3], "optB88-vdW": [2.33, 2.33, -6.7, -2.6, 0.3], "RPBE": [1.65, 1.65, 0.5, 3.3, 5.3], "log10_prefactor": 17.9}]}, {"dose": "SiH3CH3", "sum": "1/3 Mo3Si(s) + 4 SiH3CH3(g) → MoSi2(s) + 2 C2H2(g) + 10 H2(g) + 7/3 Si*", "steps": [{"step": "SiH3CH3(g) → SiH3CH3*", "times": "4", "rev-vdW-DF2": [-1.43, 0.0, 5.1, 5.0, 5.0], "r²SCAN+rVV10": [-1.54, 0.0, 5.1, 5.0, 5.0], "optB88-vdW": [-1.3, 0.0, 5.1, 5.0, 5.0], "RPBE": [-0.75, 0.0, 5.1, 5.0, 5.0]}, {"step": "SiH3CH3* → SiH2CH3* + H*", "times": "4", "rev-vdW-DF2": [0.02, 0.31, 10.1, 10.6, 10.9], "r²SCAN+rVV10": [-0.05, 0.26, 10.6, 11.0, 11.3], "optB88-vdW": [0.14, 0.38, 9.3, 10.0, 10.4], "RPBE": [0.09, 0.31, 10.0, 10.5, 10.9], "bonds_at_the_saddle": "Si–H 1.82 Å", "log10_prefactor": 13.3}, {"step": "SiH2CH3* → SiHCH3* + H*", "times": "4", "rev-vdW-DF2": [0.12, 0.12, 11.7, 12.0, 12.2], "r²SCAN+rVV10": [0.15, 0.15, 11.3, 11.7, 11.9], "optB88-vdW": [0.13, 0.13, 11.5, 11.8, 12.0], "RPBE": [0.15, 0.15, 11.3, 11.6, 11.9], "bonds_at_the_saddle": "Si–H 2.34 Å", "log10_prefactor": 13.0}, {"step": "SiHCH3* → SiCH3* + H*", "times": "4", "rev-vdW-DF2": [0.25, 0.25, 10.7, 11.3, 11.6], "r²SCAN+rVV10": [0.23, 0.23, 11.0, 11.5, 11.8], "optB88-vdW": [0.31, 0.31, 10.1, 10.8, 11.2], "RPBE": [0.3, 0.3, 10.2, 10.8, 11.3], "bonds_at_the_saddle": "Si–H 2.45 Å", "log10_prefactor": 13.5}, {"step": "SiCH3* → CH3* + Si*", "times": "4", "rev-vdW-DF2": [0.12, 1.04, 1.6, 3.5, 4.8], "r²SCAN+rVV10": [0.2, 1.16, 0.2, 2.4, 3.8], "optB88-vdW": [0.17, 1.1, 1.0, 3.0, 4.3], "RPBE": [0.26, 1.19, 0.0, 2.2, 3.7], "bonds_at_the_saddle": "C–Si 2.21 Å", "log10_prefactor": 12.6}, {"step": "5/4 Mo3Si(s) + Si* → 3/4 Mo5Si3(s)", "times": "4/15", "reaction_energy_eV": {"rev-vdW-DF2": -0.36, "r²SCAN+rVV10": -0.43, "optB88-vdW": -0.37, "RPBE": -0.46}}, {"step": "1/7 Mo5Si3(s) + Si* → 5/7 MoSi2(s)", "times": "7/5", "reaction_energy_eV": {"rev-vdW-DF2": -0.2, "r²SCAN+rVV10": -0.25, "optB88-vdW": -0.17, "RPBE": -0.26}}, {"step": "CH3* → CH2* + H*", "times": "4", "rev-vdW-DF2": [0.63, 0.87, 3.8, 5.2, 6.2], "r²SCAN+rVV10": [0.65, 0.94, 3.1, 4.6, 5.7], "optB88-vdW": [0.71, 0.94, 3.0, 4.5, 5.6], "RPBE": [0.88, 1.08, 1.6, 3.4, 4.6], "bonds_at_the_saddle": "C–H 1.76 Å", "log10_prefactor": 12.8}, {"step": "CH2* → CH* + H*", "times": "4", "rev-vdW-DF2": [0.31, 0.49, 9.0, 9.8, 10.3], "r²SCAN+rVV10": [0.35, 0.58, 8.0, 8.9, 9.5], "optB88-vdW": [0.41, 0.54, 8.5, 9.3, 9.9], "RPBE": [0.45, 0.58, 8.1, 9.0, 9.6], "bonds_at_the_saddle": "C–H 1.82 Å", "log10_prefactor": 14.1}, {"step": "2 CH* → C2H2*", "times": "2", "rev-vdW-DF2": [-0.38, 0.58, 6.7, 7.8, 8.6], "r²SCAN+rVV10": [-0.45, 0.61, 6.4, 7.6, 8.4], "optB88-vdW": [-0.4, 0.62, 6.4, 7.6, 8.4], "RPBE": [-0.45, 0.59, 6.7, 7.8, 8.6], "bonds_at_the_saddle": "C–C 2.16 Å", "log10_prefactor": 13.0}, {"step": "C2H2* → C2H2(g)", "times": "2", "rev-vdW-DF2": [2.3, 2.3, -6.9, -2.8, 0.1], "r²SCAN+rVV10": [2.41, 2.41, -8.1, -3.8, -0.7], "optB88-vdW": [2.2, 2.2, -5.9, -1.9, 0.9], "RPBE": [1.65, 1.65, 0.0, 3.0, 5.0], "log10_prefactor": 17.4}, {"step": "2 H* → H2*", "times": "10", "rev-vdW-DF2": [-0.2, 0.04, 13.0, 13.1, 13.1], "r²SCAN+rVV10": [-0.16, 0.1, 13.0, 13.1, 13.1], "optB88-vdW": [-0.27, 0.0, 13.0, 13.1, 13.1], "RPBE": [-0.3, 0.0, 13.0, 13.1, 13.1], "bonds_at_the_saddle": "H–H 1.39 Å", "log10_prefactor": 13.4}, {"step": "H2* → H2(g)", "times": "10", "rev-vdW-DF2": [0.38, 0.38, 11.6, 12.2, 12.5], "r²SCAN+rVV10": [0.45, 0.45, 10.9, 11.5, 12.0], "optB88-vdW": [0.32, 0.32, 12.2, 12.6, 12.9], "RPBE": [0.16, 0.16, 13.0, 13.1, 13.1], "log10_prefactor": 15.5}]}]}, "competing_reactions": {"fastest_steps_of_each_reactant_and_ligand": {"MoCl4*": [{"step": "MoCl4* → MoCl3* + Cl*, with no saddle by assumption", "values": "as above"}, {"step": "MoCl4* → MoCl3* + Cl*", "rev-vdW-DF2": [-0.46, 0.12, 11.7, 11.9, 12.1], "r²SCAN+rVV10": [-0.47, 0.12, 11.7, 11.9, 12.1], "optB88-vdW": [-0.4, 0.17, 11.1, 11.4, 11.7], "RPBE": [-0.43, 0.19, 10.9, 11.3, 11.5], "bonds_at_the_saddle": "Mo–Cl 2.88 Å", "log10_prefactor": 13.0}, {"step": "MoCl4* + Si* → MoCl3* + SiCl*", "rev-vdW-DF2": [-0.32, 0.56, 7.0, 8.1, 8.8], "r²SCAN+rVV10": [-0.39, 0.62, 6.4, 7.6, 8.4], "optB88-vdW": [-0.33, 0.57, 6.9, 8.0, 8.7], "RPBE": [-0.55, 0.41, 8.6, 9.4, 9.9], "bonds_at_the_saddle": "Mo–Cl 3.43 Å, Cl–Si 2.50 Å", "log10_prefactor": 13.0}, {"step": "MoCl4* → MoCl4(g)", "rev-vdW-DF2": [3.28, 3.28, -15.5, -9.6, -5.4], "r²SCAN+rVV10": [2.98, 2.98, -12.2, -6.9, -3.2], "optB88-vdW": [3.21, 3.21, -14.7, -9.0, -4.9], "RPBE": [1.45, 1.45, 4.1, 6.5, 8.3], "log10_prefactor": 19.3}], "SiH3CH3*": [{"step": "SiH3CH3* → SiH2CH3* + H*", "values": "as above"}, {"step": "SiH3CH3* → SiH3* + CH3*", "rev-vdW-DF2": [0.18, 0.89, 3.2, 4.8, 5.9], "r²SCAN+rVV10": [0.16, 0.88, 3.3, 4.9, 6.0], "optB88-vdW": [0.22, 0.96, 2.4, 4.2, 5.4], "RPBE": [0.23, 0.99, 2.2, 3.9, 5.2], "bonds_at_the_saddle": "C–Si 2.26 Å", "log10_prefactor": 12.6}, {"step": "SiH3CH3* → SiH3CH3(g)", "rev-vdW-DF2": [1.43, 1.43, 2.0, 4.6, 6.3], "r²SCAN+rVV10": [1.54, 1.54, 0.7, 3.5, 5.4], "optB88-vdW": [1.3, 1.3, 3.4, 5.7, 7.3], "RPBE": [0.75, 0.75, 9.2, 10.5, 11.4], "log10_prefactor": 17.1}]}, "the_precursor_alone": {"about": "One dose and purge of the precursor on the clean face at 400 °C, in rev-vdW-DF2's simulation.", "gases_given_off_less_taken_up_per_nm2": {"MoCl4(g)": -5.7, "SiCl4(g)": 3.8, "MoCl3(g)": 0.025}, "left_on_each_nm2": {"Cl*": 5.3, "MoCl3*": 0.68, "MoCl2*": 0.18}, "one_of_its_routes": "MoCl4(g) → Mo(s) + 4 Cl*", "steps": [{"step": "MoCl4(g) → MoCl4*", "values": "as above"}, {"step": "MoCl4* → MoCl3* + Cl*, with no saddle by assumption", "values": "as above"}, {"step": "MoCl3* → MoCl2* + Cl*", "values": "as above"}, {"step": "MoCl2* → MoCl* + Cl*", "values": "as above"}, {"step": "MoCl* → Mo* + Cl*", "values": "as above"}, {"step": "Mo* → Mo(s)", "values": "as above"}]}, "by_thermodynamics": {"about": "Each reactant's most favourable overall reaction by itself or with the film, whatever its rate, among the calculated solids and this network's gases, by rev-vdW-DF2's free energy at 300 °C.", "MoCl4": {"reaction": "1/5 Mo3Si(s) + MoCl4(g) → 8/5 MoCl2(s) + 1/5 SiCl4(g)", "electronic energy, and free energy at 200, 300 and 400 °C with each gas at 1 bar, in eV": {"rev-vdW-DF2": [-2.3, -1.29, -1.09, -0.89], "r²SCAN+rVV10": [-2.2, -1.19, -0.99, -0.8], "optB88-vdW": [-2.41, -1.4, -1.2, -1.01], "RPBE": [-1.04, -0.03, 0.17, 0.37]}, "agreement": "The functionals disagree on the sign at 300 °C, where they differ by up to 1.37 eV, or 159% of its mean size."}, "SiH3CH3": {"reaction": "11/4 Mo3Si(s) + SiH3CH3(g) → 5/4 Mo5Si3(s) + Mo2C(s) + 3 H2(g)", "electronic energy, and free energy at 200, 300 and 400 °C with each gas at 1 bar, in eV": {"rev-vdW-DF2": [-0.38, -1.69, -1.89, -2.1], "r²SCAN+rVV10": [-0.08, -1.39, -1.59, -1.8], "optB88-vdW": [-0.2, -1.51, -1.71, -1.92], "RPBE": [0.13, -1.18, -1.38, -1.59]}, "agreement": "The functionals agree on the sign at 300 °C, where they differ by up to 0.51 eV, or 31% of its mean size."}}, "decomposition_in_the_gas": {"method": "Single points in Gaussian bases in our DFT code, on PBE0-D3(BJ) structures, for the single steps that a search with the learned potential OrbMol-v2 found likeliest. Saddles have transition-state theory's rates, and bonds that break without one a ceiling, from rejoining at every collision. The rates are for 10 Pa of the vapour in 100 Pa of N2, and are forward ones alone, so less is lost where the products rejoin. Surfaces, chains and routes of several steps aren't counted, and can be far faster. Against 5 measured rates of silanes' and aluminium alkyls' eliminations at high pressure, the rates were off by a mean factor of 18.1 in ωB97M-V, 19.8 in PBE0-D3(BJ) and 86.0 in r²SCAN-D4. As free-energy barriers, in ωB97M-V, 8 differences between them of over 0.2 eV (0.68 on average) were 29% off, and 100% had the right sign. So ωB97M-V missed our pass mark (tenfold, with differences under 50% off and 85% right in sign). No transition metal's rate was checked, nor the slowing at low pressure. These rates aren't in the simulation.", "MoCl4": {"fastest_at_400_°C": "MoCl4 → MoCl3 + Cl", "log10 of a ceiling on the calculated channels' forward rate per second at 200, 300 and 400 °C": {"ωB97M-V": [-19.1, -13.3, -9.4], "PBE0-D3(BJ)": [-20.2, -14.2, -10.2], "r²SCAN-D4": [-22.6, -16.1, -11.7], "ωB97M(2)": [-20.0, -14.1, -10.0], "CCSD(T)": [-18.8, -13.1, -9.2]}}, "SiH3CH3": {"fastest_at_400_°C": "SiH3CH3 → SiHCH3 + H2", "doubts": ["This molecule is one of the check's. At 915 °C and high pressure, ωB97M-V's rate for single molecules is 1.8 times too slow."], "log10 of the calculated channels' forward rate per second at 200, 300 and 400 °C": {"ωB97M-V": [-14.1, -9.2, -5.7], "PBE0-D3(BJ)": [-12.9, -8.2, -4.9], "r²SCAN-D4": [-12.6, -7.9, -4.7], "ωB97M(2)": [-15.1, -10.0, -6.4], "CCSD(T)": [-14.6, -9.5, -6.0]}}}}, "simulated_growth": {"about": "Simulated every 25 °C. Growth is the metal's atoms a nm² in the last cycle, and counts from 0.15. It's unlimited, as in chemical vapour deposition, if it's over 30 or if a dose of the precursor by itself still deposits over a quarter as much after 200 to 1,900 s of it, on the shared steps, which lack any traps or routes that this cycle's add. That deposit may then still be changing, by tenfold or more. What one reactant deposits otherwise is named at about that share, and etching is a net loss of the metal. Such rates assume an endless supply of gas. Self-limited growth needn't be saturated, since the cycle may clear the residues that stop a reactant by itself. A window is where growth is self-limited, the metal's share of the deposit is within 9 at.% of the film's, the precursor doesn't go on depositing with its residues, and no foreign solid is named. One is named only if it's favoured at the end of every dose (in unlimited growth, of the precursor's), among the elements and the incomplete set of compounds, nearly all binary, that were calculated. The face also has to hold over one atom a nm² of each of its foreign elements, even if only in whole ligands, so a solid may be favoured within a window too. Of several, the one that gains most for each of its atoms is named, though another may be more stable. Where the cycles swing, and no solid passes that test in all of them, one that passes it in over half of them is named. All four functionals put every checked deposition from a halide, a carbonyl or RuO4 too far uphill, by about half of its enthalpy's mean size, so a lack of growth, or etching, may be false even where they agree.", "doubt": "MoCl3 leaves as fast as its vapour pressure in the model allows at 350 to 400 °C in r²SCAN+rVV10. That rate is an upper bound, and the pressure can be several powers of ten off, so any etching, onset or end of growth there is unsure. At 50 °C in rev-vdW-DF2; 100 °C in r²SCAN+rVV10 the cycles don't settle, but swing, and their mean is given. Such swings need the model's uniform layer, and may not be real. In rev-vdW-DF2 at 250 to 400 °C a dose converts or removes nearly all of the main solid in the one layer within reach, so with a deeper reach it might go on.", "rev-vdW-DF2": {"outcomes": {"50 °C": "no growth of Mo3Si, with solid C favoured", "75 °C": "self-limited growth, off the film's composition, with solid C favoured", "100 to 150 °C": "no growth of Mo3Si, with solid C favoured", "175 to 225 °C": "self-limited growth, off the film's composition, with solid C favoured", "250 to 650 °C": "self-limited growth, off the film's composition, with solid C favoured; a dose converts or removes nearly all of the main solid within reach, so the amounts may depend on that assumed depth"}, "°C": [100, 150, 200, 250, 300, 350, 400], "Mo in a cycle": [0.017, 0.059, 0.9, 9.8, 16, 20, 20], "Si in a cycle": [0.0077, 0.1, 1.8, 20, 31, 41, 40], "Mo from the precursor alone": [0.014, 0.011, 0.019, 0, 0, 0, -0.0062], "still_changing_in_the_last_cycle": "75 °C", "earlier_cycles_that_did_grow_where_the_last_doesn't,_if_ten_or_more": {"100 °C": 47}, "where_the_layer_swings_from_cycle_to_cycle_so_that_the_last_ones'_mean_is_given": "50 °C", "at_50_°C_where_the_cycles_give_no_growth": {"left_on_each_nm2": {"SiCH3*": 6.7, "MoCl*": 1.6, "MoCl3*": 1.5, "MoCl2*": 0.62}}}, "r²SCAN+rVV10": {"outcomes": {"50 to 250 °C": "no growth of Mo3Si, with solid C favoured", "275 to 350 °C": "self-limited growth, off the film's composition, with solid C favoured", "375 to 650 °C": "self-limited growth, off the film's composition, with solid C favoured; a dose converts or removes nearly all of the main solid within reach, so the amounts may depend on that assumed depth"}, "°C": [100, 150, 200, 250, 300, 350, 400], "Mo in a cycle": [0.038, 0, 0.01, 0.12, 1.6, 9.1, 19], "Si in a cycle": [0.019, 0.016, 0.021, 0.24, 3.3, 18, 37], "Mo from the precursor alone": [0, 0, 0.019, 0.025, 0, -0.0056, -0.05], "still_changing_in_the_last_cycle": "125 °C", "earlier_cycles_that_did_grow_where_the_last_doesn't,_if_ten_or_more": {"125 °C": 52, "150 °C": 20}, "where_the_layer_swings_from_cycle_to_cycle_so_that_the_last_ones'_mean_is_given": "100 °C", "at_250_°C_where_the_cycles_give_no_growth": {"left_on_each_nm2": {"Si*": 17, "C2*": 7.4, "SiCH3*": 0.15}, "most_limiting_step": "MoCl* → Mo* + Cl*, in the dose and purge of MoCl4. Its barrier on the bare face is 1.10 eV. Made ten times faster both ways, it raises the growth a few cycles later from 0.12 to 0.37, the most of 19 tried that pile up no residue. Over the last 20 of 200 more cycles the mean growth is 0.37 with that haste, and 0.12 without. It makes a bare adatom, which real growth may not need."}}, "optB88-vdW": {"outcomes": {"50 °C": "no growth of Mo3Si, with solid C favoured", "75 to 100 °C": "self-limited growth, off the film's composition, with solid C favoured", "125 to 150 °C": "no growth of Mo3Si, with solid C favoured", "175 to 225 °C": "self-limited growth, off the film's composition, with solid C favoured", "250 to 650 °C": "self-limited growth, off the film's composition, with solid C favoured; a dose converts or removes nearly all of the main solid within reach, so the amounts may depend on that assumed depth"}, "°C": [100, 150, 200, 250, 300, 350, 400], "Mo in a cycle": [1.4, 0.13, 1.9, 9.0, 17, 19, 19], "Si in a cycle": [0.17, 0.062, 1.3, 17, 33, 38, 38], "Mo from the precursor alone": [0, 0.012, 0.018, 0, 0, 0, -0.013], "still_changing_in_the_last_cycle": "100 °C", "earlier_cycles_that_did_grow_where_the_last_doesn't,_if_ten_or_more": {"125 °C": 16}, "at_50_°C_where_the_cycles_give_no_growth": {"left_on_each_nm2": {"SiCH3*": 6.7, "MoCl*": 5.0, "MoCl2*": 0.16}, "most_limiting_step": "MoCl* → Mo* + Cl*, in the dose and purge of SiH3CH3. Its barrier on the bare face is 0.98 eV. Made ten times faster both ways, it raises the growth a few cycles later from 0.094 to 0.72, the most of 9 tried that pile up no residue. Over the last 20 of 200 more cycles the mean growth is 0.72 with that haste, and 0.094 without. It makes a bare adatom, which real growth may not need."}}, "RPBE": {"outcomes": {"50 to 100 °C": "no growth of Mo3Si, with solid C favoured", "125 °C": "self-limited growth, with solid C favoured", "150 °C": "self-limited growth, off the film's composition, with solid C favoured", "175 to 400 °C": "self-limited growth, off the film's composition, with solid C favoured; a dose converts or removes nearly all of the main solid within reach, so the amounts may depend on that assumed depth", "425 to 450 °C": "self-limited growth, off the film's composition; a dose converts or removes nearly all of the main solid within reach, so the amounts may depend on that assumed depth", "475 to 650 °C": "etching; a dose converts or removes nearly all of the main solid within reach, so the amounts may depend on that assumed depth"}, "°C": [100, 150, 200, 250, 300, 350, 400], "Mo in a cycle": [0.055, 1.9, 6.6, 9.3, 9.7, 10, 10], "Si in a cycle": [0.012, 1.2, 13, 19, 19, 20, 20], "Mo from the precursor alone": [0, 0, 0, -0.008, -0.096, "etches all within reach", "etches all within reach"], "at_100_°C_where_the_cycles_give_no_growth": {"left_on_each_nm2": {"SiCH3*": 6.6, "MoCl*": 5.2, "Cl*": 0.064}, "most_limiting_step": "MoCl* → Mo* + Cl*, in the dose and purge of SiH3CH3. Its barrier on the bare face is 1.15 eV. Made ten times faster both ways, it raises the growth a few cycles later from 0.055 to 0.47, the most of 15 tried that pile up no residue. Over the last 20 of 200 more cycles the mean growth is 0.47 with that haste, and 0.055 without. It makes a bare adatom, which real growth may not need."}}, "rev-vdW-DF2, if every adsorbate crowds every other": {"50 °C": "no growth of Mo3Si", "75 to 150 °C": "self-limited growth, off the film's composition", "175 °C": "self-limited growth, off the film's composition, with solid C favoured", "200 to 275 °C": "self-limited growth, off the film's composition, with solid C favoured; a dose converts or removes nearly all of the main solid within reach, so the amounts may depend on that assumed depth", "300 to 425 °C": "self-limited growth, off the film's composition; a dose converts or removes nearly all of the main solid within reach, so the amounts may depend on that assumed depth", "450 to 650 °C": "no growth of Mo3Si"}, "rev-vdW-DF2, if a metal atom can join or leave the film with one halogen, as at a kink": {"50 to 175 °C": "self-limited growth, off the film's composition, with solid C favoured", "200 °C": "self-limited growth, with solid C favoured; a dose converts or removes nearly all of the main solid within reach, so the amounts may depend on that assumed depth", "225 to 650 °C": "self-limited growth, off the film's composition, with solid C favoured; a dose converts or removes nearly all of the main solid within reach, so the amounts may depend on that assumed depth"}}, "one_simulated_cycle": {"about": "Cycle 6 of rev-vdW-DF2's simulation at 275 °C, on each nm². Only the largest amounts are given.", "doses": [{"dose": "MoCl4", "gases_given_off_less_taken_up": {"MoCl4(g)": -12, "SiCl2(g)": 11, "SiCl4(g)": 4.2, "SiCl3CH3(g)": 0.29}, "left_after_its_purge": {"C2*": 7.4, "SiCl3*": 3.2}, "change_in_solids": {"MoSi2(s)": -5.0, "Mo3Si(s)": 3.3, "Mo5Si3(s)": 1.5}}, {"dose": "SiH3CH3", "gases_given_off_less_taken_up": {"H2(g)": 100, "SiH3CH3(g)": -44, "C2H2(g)": 20, "SiCl3CH3(g)": 3.0, "CH3(g)": 0.59, "SiH2Cl2(g)": 0.13, "SiHCl3(g)": 0.084}, "left_after_its_purge": {"Si*": 16, "C2*": 7.4, "SiCH3*": 0.29}, "change_in_solids": {"MoSi2(s)": 17, "Mo3Si(s)": -3.3, "Mo5Si3(s)": -1.5}}]}, "simulated_window_up_to_400_°C": {"rev-vdW-DF2": "none", "r²SCAN+rVV10": "none", "optB88-vdW": "none", "RPBE": "none", "agreement": "No functional has one.", "rev-vdW-DF2, if every adsorbate crowds every other": "none", "rev-vdW-DF2, if a metal atom can join or leave the film with one halogen, as at a kink": "none", "self-limited growth, without the window's other conditions": {"rev-vdW-DF2": "75 and 175 to 400 °C", "r²SCAN+rVV10": "275 to 400 °C", "optB88-vdW": "75 to 100 and 175 to 400 °C", "RPBE": "125 to 400 °C"}}}